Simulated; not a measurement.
{"material": "amorphous Hf₀.₅Sr₀.₅O₁.₀₉N₀.₂₇ on 4H-SiC", "family": "amorphous insulators on GaN and silicon carbide", "design": {"channel": "4H-SiC", "host": "Sr", "guest": "Hf", "share": 0.5, "nitrogen": 0.2}, "what": "one periodic stack of amorphous Hf₀.₅Sr₀.₅O₁.₀₉N₀.₂₇ and 4H-SiC(0001), with two interfaces", "formula": "Hf21Sr21C120H24N14O54Si120", "method": "Quenched from the melt with the learned potential PET-MAD, and partly relaxed in r²SCAN with the channel's inner planes held. The barriers use this stack's line-up, HSE06 edges for the channel, and dielectric-dependent PBE0 edges for the vibrating glass. The channel is two mirrored halves, whose backs are capped with hydrogen and face each other across a gap.", "check_against_measurements": {"summary": "Barriers for holes were compared with 18 photoemission values from three groups, mostly of simple oxides on GaN. A change of insulator within one group's values was 0.63 eV off, against 1.03 eV for predicting no change, but among the metal oxides alone it was hardly better than predicting no change. Barriers for electrons failed the same check (1.6 eV off, no better than no change), and oxynitrides, the interface's own dipole and the other properties are unchecked.", "properties": {"barrier for holes": {"bar": "missed, with an error in a change of 0.63 eV, where 0.5 was allowed and predicting no change gives 1.03", "least_change_taken_as_resolved": "0.65 eV"}}, "failed": {"barrier for electrons": "an error in a change of 1.63 eV, against a bar of 0.50 and 1.60 for predicting no change"}}, "known_limit": "Against 12 measured cases on GaN and SiC, ten of this method's conduction edges were within about 0.8 eV, as often high as low. MgO's was about 3 eV too low, and that of an oxide of Al and Ti 1.5 eV too high. So a change in the barrier for electrons between insulators was no better than predicting none.", "caveats": ["By our own rule, a cell is partly crystallised if its cations' strongest Bragg peak is over half a perfect crystal's. Glassy ones have 0.15 to 0.4 of it, and some lie between.", "The hybrid's gaps of these glasses can miss those of real films by about 2 eV either way. Silica's is 9.9 eV against a measured 8.9 (Afanas'ev and Stesmans, 2000), and MgO's barriers on GaN are 2.3 eV for holes and 0.1 for electrons, against a measured 1.2 and 2.8 (Supardan and colleagues, 2019)."], "against_photoemission": "This very pair wasn't compared. In the check's Al₂Hf₂O₇ on 4H-SiC, the insulator's conduction edge over the channel's valence edge is 0.24 eV below one group's measured value, and the barrier for holes is 1.01 eV above one group's measured value. In the check's HfO₂ on 4H-SiC, the insulator's conduction edge over the channel's valence edge is 0.23 eV above one group's measured value, and the barrier for holes is 0.57 eV above one group's measured value. Nitrogen moves the valence edge, and this design may miss by another amount.", "quench_ps": 13.8, "partly_crystallised": false, "strongest_bragg_peak_of_the_cations": 0.218, "barriers_ev": {"electrons": 0.817, "holes": 0.206}, "r2scan_gap_at_one_k_point_ev": 1.044, "largest_force_left_ev_angstrom": 0.101, "structure_from_learned_potential": {"lattice_angstrom": [[9.228, 5.328, 0.0], [-9.228, 5.328, 0.0], [0.0, 0.0, 48.139]], "sites_fractional": [["Si", 0.9932, 0.5049, 0.5698], ["Si", 0.1645, 0.8359, 0.5613], ["Si", 0.0039, 0.0119, 0.5691], ["Si", 0.1663, 0.3427, 0.5706], ["Si", 0.3349, 0.6704, 0.5724], ["Si", 0.3316, 0.1713, 0.5699], ["Si", 0.497, 0.4972, 0.5722], ["Si", 0.6658, 0.8379, 0.5711], ["Si", 0.4921, 0.9948, 0.569], ["Si", 0.6688, 0.3398, 0.5732], ["Si", 0.8339, 0.677, 0.5708], ["Si", 0.8327, 0.1697, 0.5621], ["C", 0.1651, 0.6677, 0.5567], ["C", 0.331, 0.004, 0.5555], ["C", 0.1683, 0.1758, 0.5565], ["C", 0.3328, 0.5042, 0.5571], ["C", 0.4993, 0.8336, 0.5565], ["C", 0.5009, 0.3329, 0.5568], ["C", 0.6652, 0.6705, 0.5577], ["C", 0.8332, 0.0021, 0.5558], ["C", 0.6636, 0.1679, 0.5574], ["C", 0.8308, 0.5068, 0.5572], ["C", 0.9999, 0.8413, 0.5558], ["C", 0.9983, 0.3397, 0.5561], ["Si", 0.1667, 0.666, 0.5166], ["Si", 0.3335, 0.0014, 0.516], ["Si", 0.168, 0.1694, 0.5172], ["Si", 0.3342, 0.5009, 0.518], ["Si", 0.4999, 0.832, 0.5175], ["Si", 0.5005, 0.3339, 0.5178], ["Si", 0.6653, 0.6664, 0.5181], ["Si", 0.8328, 0.9994, 0.5163], ["Si", 0.6656, 0.1671, 0.5169], ["Si", 0.8316, 0.501, 0.5177], ["Si", 0.9992, 0.8344, 0.5162], ["Si", 0.0005, 0.3351, 0.5164], ["C", 0.1667, 0.5, 0.504], ["C", 0.3333, 0.8333, 0.504], ["C", 0.1667, 1.0, 0.504], ["C", 0.3333, 0.3333, 0.504], ["C", 0.5, 0.6667, 0.504], ["C", 0.5, 0.1667, 0.504], ["C", 0.6667, 0.5, 0.504], ["C", 0.8333, 0.8333, 0.504], ["C", 0.6667, 1.0, 0.504], ["C", 0.8333, 0.3333, 0.504], ["C", 0.0, 0.6667, 0.504], ["C", 0.0, 0.1667, 0.504], ["Si", 0.1667, 0.5, 0.4647], ["Si", 0.3333, 0.8333, 0.4647], ["Si", 0.1667, 1.0, 0.4647], ["Si", 0.3333, 0.3333, 0.4647], ["Si", 0.5, 0.6667, 0.4647], ["Si", 0.5, 0.1667, 0.4647], ["Si", 0.6667, 0.5, 0.4647], ["Si", 0.8333, 0.8333, 0.4647], ["Si", 0.6667, 1.0, 0.4647], ["Si", 0.8333, 0.3333, 0.4647], ["Si", 0.0, 0.6667, 0.4647], ["Si", 0.0, 0.1667, 0.4647], ["C", 0.1667, 0.6667, 0.4516], ["C", 0.3333, 0.0, 0.4516], ["C", 0.1667, 0.1667, 0.4516], ["C", 0.3333, 0.5, 0.4516], ["C", 0.5, 0.8333, 0.4516], ["C", 0.5, 0.3333, 0.4516], ["C", 0.6667, 0.6667, 0.4516], ["C", 0.8333, 0.0, 0.4516], ["C", 0.6667, 0.1667, 0.4516], ["C", 0.8333, 0.5, 0.4516], ["C", 0.0, 0.8333, 0.4516], ["C", 0.0, 0.3333, 0.4516], ["Si", 0.1667, 0.6667, 0.4124], ["Si", 0.3333, 0.0, 0.4124], ["Si", 0.1667, 0.1667, 0.4124], ["Si", 0.3333, 0.5, 0.4124], ["Si", 0.5, 0.8333, 0.4124], ["Si", 0.5, 0.3333, 0.4124], ["Si", 0.6667, 0.6667, 0.4124], ["Si", 0.8333, 0.0, 0.4124], ["Si", 0.6667, 0.1667, 0.4124], ["Si", 0.8333, 0.5, 0.4124], ["Si", 0.0, 0.8333, 0.4124], ["Si", 0.0, 0.3333, 0.4124], ["C", 1.0, 0.5, 0.3994], ["C", 0.1667, 0.8333, 0.3994], ["C", 0.0, 0.0, 0.3994], ["C", 0.1667, 0.3333, 0.3994], ["C", 0.3333, 0.6667, 0.3994], ["C", 0.3333, 0.1667, 0.3994], ["C", 0.5, 0.5, 0.3994], ["C", 0.6667, 0.8333, 0.3994], ["C", 0.5, 1.0, 0.3994], ["C", 0.6667, 0.3333, 0.3994], ["C", 0.8333, 0.6667, 0.3994], ["C", 0.8333, 0.1667, 0.3994], ["Si", 1.0, 0.5, 0.3601], ["Si", 0.1667, 0.8333, 0.3601], ["Si", 0.0, 0.0, 0.3601], ["Si", 0.1667, 0.3333, 0.3601], ["Si", 0.3333, 0.6667, 0.3601], ["Si", 0.3333, 0.1667, 0.3601], ["Si", 0.5, 0.5, 0.3601], ["Si", 0.6667, 0.8333, 0.3601], ["Si", 0.5, 1.0, 0.3601], ["Si", 0.6667, 0.3333, 0.3601], ["Si", 0.8333, 0.6667, 0.3601], ["Si", 0.8333, 0.1667, 0.3601], ["C", 0.1667, 0.6667, 0.347], ["C", 0.3333, 0.0, 0.347], ["C", 0.1667, 0.1667, 0.347], ["C", 0.3333, 0.5, 0.347], ["C", 0.5, 0.8333, 0.347], ["C", 0.5, 0.3333, 0.347], ["C", 0.6667, 0.6667, 0.347], ["C", 0.8333, 0.0, 0.347], ["C", 0.6667, 0.1667, 0.347], ["C", 0.8333, 0.5, 0.347], ["C", 0.0, 0.8333, 0.347], ["C", 0.0, 0.3333, 0.347], ["H", 0.1667, 0.6667, 0.3247], ["H", 0.3333, 0.0, 0.3247], ["H", 0.1667, 0.1667, 0.3247], ["H", 0.3333, 0.5, 0.3247], ["H", 0.5, 0.8333, 0.3247], ["H", 0.5, 0.3333, 0.3247], ["H", 0.6667, 0.6667, 0.3247], ["H", 0.8333, 0.0, 0.3247], ["H", 0.6667, 0.1667, 0.3247], ["H", 0.8333, 0.5, 0.3247], ["H", 0.0, 0.8333, 0.3247], ["H", 0.0, 0.3333, 0.3247], ["Si", 0.0029, 0.5066, 0.9987], ["Si", 0.165, 0.8331, 0.0004], ["Si", 0.0004, 0.0066, 0.9989], ["Si", 0.1635, 0.3379, 0.9992], ["Si", 0.335, 0.6708, 0.0037], ["Si", 0.3338, 0.1678, 0.0001], ["Si", 0.4964, 0.5004, 0.0005], ["Si", 0.6706, 0.8342, 0.9978], ["Si", 0.4968, 0.9961, 0.999], ["Si", 0.6678, 0.3378, 0.9984], ["Si", 0.8339, 0.668, 0.0086], ["Si", 0.8317, 0.1687, 0.9963], ["C", 0.1664, 0.6695, 0.0143], ["C", 0.3323, 0.0002, 0.0129], ["C", 0.167, 0.1702, 0.0125], ["C", 0.3318, 0.5004, 0.0139], ["C", 0.5059, 0.8365, 0.0134], ["C", 0.5003, 0.3353, 0.0125], ["C", 0.6651, 0.6666, 0.0134], ["C", 0.8335, 0.0029, 0.0117], ["C", 0.6644, 0.1676, 0.011], ["C", 0.8341, 0.5007, 0.0136], ["C", 0.0004, 0.8385, 0.0128], ["C", 0.9967, 0.3354, 0.0119], ["Si", 0.1664, 0.6668, 0.0528], ["Si", 0.3337, 0.0001, 0.0522], ["Si", 0.1664, 0.1677, 0.0519], ["Si", 0.3324, 0.499, 0.0527], ["Si", 0.5021, 0.8351, 0.0524], ["Si", 0.4999, 0.3332, 0.0521], ["Si", 0.6656, 0.6668, 0.0532], ["Si", 0.8332, 0.0014, 0.0514], ["Si", 0.6663, 0.1665, 0.0512], ["Si", 0.8333, 0.4988, 0.0531], ["Si", 0.0008, 0.8353, 0.053], ["Si", 0.9992, 0.3333, 0.0514], ["C", 0.1667, 0.5, 0.0653], ["C", 0.3333, 0.8333, 0.0653], ["C", 0.1667, 1.0, 0.0653], ["C", 0.3333, 0.3333, 0.0653], ["C", 0.5, 0.6667, 0.0653], ["C", 0.5, 0.1667, 0.0653], ["C", 0.6667, 0.5, 0.0653], ["C", 0.8333, 0.8333, 0.0653], ["C", 0.6667, 1.0, 0.0653], ["C", 0.8333, 0.3333, 0.0653], ["C", 0.0, 0.6667, 0.0653], ["C", 0.0, 0.1667, 0.0653], ["Si", 0.1667, 0.5, 0.1046], ["Si", 0.3333, 0.8333, 0.1046], ["Si", 0.1667, 1.0, 0.1046], ["Si", 0.3333, 0.3333, 0.1046], ["Si", 0.5, 0.6667, 0.1046], ["Si", 0.5, 0.1667, 0.1046], ["Si", 0.6667, 0.5, 0.1046], ["Si", 0.8333, 0.8333, 0.1046], ["Si", 0.6667, 1.0, 0.1046], ["Si", 0.8333, 0.3333, 0.1046], ["Si", 0.0, 0.6667, 0.1046], ["Si", 0.0, 0.1667, 0.1046], ["C", 0.1667, 0.6667, 0.1177], ["C", 0.3333, 0.0, 0.1177], ["C", 0.1667, 0.1667, 0.1177], ["C", 0.3333, 0.5, 0.1177], ["C", 0.5, 0.8333, 0.1177], ["C", 0.5, 0.3333, 0.1177], ["C", 0.6667, 0.6667, 0.1177], ["C", 0.8333, 0.0, 0.1177], ["C", 0.6667, 0.1667, 0.1177], ["C", 0.8333, 0.5, 0.1177], ["C", 0.0, 0.8333, 0.1177], ["C", 0.0, 0.3333, 0.1177], ["Si", 0.1667, 0.6667, 0.1569], ["Si", 0.3333, 0.0, 0.1569], ["Si", 0.1667, 0.1667, 0.1569], ["Si", 0.3333, 0.5, 0.1569], ["Si", 0.5, 0.8333, 0.1569], ["Si", 0.5, 0.3333, 0.1569], ["Si", 0.6667, 0.6667, 0.1569], ["Si", 0.8333, 0.0, 0.1569], ["Si", 0.6667, 0.1667, 0.1569], ["Si", 0.8333, 0.5, 0.1569], ["Si", 0.0, 0.8333, 0.1569], ["Si", 0.0, 0.3333, 0.1569], ["C", 1.0, 0.5, 0.1699], ["C", 0.1667, 0.8333, 0.1699], ["C", 0.0, 0.0, 0.1699], ["C", 0.1667, 0.3333, 0.1699], ["C", 0.3333, 0.6667, 0.1699], ["C", 0.3333, 0.1667, 0.1699], ["C", 0.5, 0.5, 0.1699], ["C", 0.6667, 0.8333, 0.1699], ["C", 0.5, 1.0, 0.1699], ["C", 0.6667, 0.3333, 0.1699], ["C", 0.8333, 0.6667, 0.1699], ["C", 0.8333, 0.1667, 0.1699], ["Si", 1.0, 0.5, 0.2092], ["Si", 0.1667, 0.8333, 0.2092], ["Si", 0.0, 0.0, 0.2092], ["Si", 0.1667, 0.3333, 0.2092], ["Si", 0.3333, 0.6667, 0.2092], ["Si", 0.3333, 0.1667, 0.2092], ["Si", 0.5, 0.5, 0.2092], ["Si", 0.6667, 0.8333, 0.2092], ["Si", 0.5, 1.0, 0.2092], ["Si", 0.6667, 0.3333, 0.2092], ["Si", 0.8333, 0.6667, 0.2092], ["Si", 0.8333, 0.1667, 0.2092], ["C", 0.1667, 0.6667, 0.2223], ["C", 0.3333, 0.0, 0.2223], ["C", 0.1667, 0.1667, 0.2223], ["C", 0.3333, 0.5, 0.2223], ["C", 0.5, 0.8333, 0.2223], ["C", 0.5, 0.3333, 0.2223], ["C", 0.6667, 0.6667, 0.2223], ["C", 0.8333, 0.0, 0.2223], ["C", 0.6667, 0.1667, 0.2223], ["C", 0.8333, 0.5, 0.2223], ["C", 0.0, 0.8333, 0.2223], ["C", 0.0, 0.3333, 0.2223], ["H", 0.1667, 0.6667, 0.2445], ["H", 0.3333, 0.0, 0.2445], ["H", 0.1667, 0.1667, 0.2445], ["H", 0.3333, 0.5, 0.2445], ["H", 0.5, 0.8333, 0.2445], ["H", 0.5, 0.3333, 0.2445], ["H", 0.6667, 0.6667, 0.2445], ["H", 0.8333, 0.0, 0.2445], ["H", 0.6667, 0.1667, 0.2445], ["H", 0.8333, 0.5, 0.2445], ["H", 0.0, 0.8333, 0.2445], ["H", 0.0, 0.3333, 0.2445], ["O", 0.3403, 0.371, 0.9193], ["O", 0.3199, 0.9528, 0.914], ["Sr", 0.5164, 0.1696, 0.9342], ["Hf", 0.2396, 0.6821, 0.6895], ["Sr", 0.9081, 0.247, 0.6856], ["Sr", 0.8612, 0.5743, 0.6401], ["O", 0.0034, 0.6873, 0.7767], ["O", 0.3415, 0.8927, 0.6987], ["Hf", 0.6057, 0.5786, 0.8303], ["Hf", 0.2893, 0.3361, 0.8766], ["Sr", 0.5072, 0.6571, 0.6367], ["O", 0.4547, 0.3687, 0.6647], ["O", 0.1972, 0.2077, 0.8446], ["O", 0.4151, 0.2228, 0.8789], ["N", 0.6807, 0.3358, 0.6083], ["O", 0.1523, 0.4244, 0.8703], ["O", 0.3531, 0.7928, 0.8552], ["O", 0.9882, 0.5067, 0.6037], ["N", 0.0439, 0.6683, 0.8814], ["Hf", 0.9615, 0.9463, 0.6948], ["Hf", 0.7082, 0.1939, 0.803], ["N", 0.5211, 0.9666, 0.8046], ["N", 0.1482, 0.4394, 0.6666], ["Hf", 0.0684, 0.5227, 0.7669], ["Hf", 0.5029, 0.3554, 0.7562], ["Hf", 0.8689, 0.8884, 0.6331], ["O", 0.4688, 0.9826, 0.6015], ["O", 0.3384, 0.6776, 0.9701], ["O", 0.5892, 0.241, 0.7759], ["O", 0.8277, 0.1651, 0.9626], ["N", 0.4967, 0.4557, 0.7956], ["O", 0.2577, 0.6532, 0.7916], ["Hf", 0.2085, 0.6312, 0.8794], ["Sr", 0.7347, 0.6037, 0.9438], ["Hf", 0.1848, 0.1859, 0.943], ["O", 0.1412, 0.3501, 0.6039], ["O", 0.9573, 0.3658, 0.7339], ["N", 0.1962, 0.9251, 0.8167], ["Sr", 0.1606, 0.2137, 0.6409], ["Hf", 0.8457, 0.6417, 0.8763], ["O", 0.4729, 0.9722, 0.9649], ["O", 0.6835, 0.8172, 0.9648], ["O", 0.1553, 0.8265, 0.9668], ["N", 0.9033, 0.3647, 0.79], ["N", 0.8372, 0.737, 0.8373], ["Sr", 0.2643, 0.9238, 0.6333], ["Sr", 0.8971, 0.3685, 0.9295], ["O", 0.098, 0.1238, 0.906], ["O", 0.1794, 0.6331, 0.7296], ["Sr", 0.0486, 0.3017, 0.8266], ["O", 0.6749, 0.1595, 0.7097], ["O", 0.1287, 0.6797, 0.6535], ["O", 0.7623, 0.8319, 0.7109], ["Sr", 0.8155, 0.7023, 0.7466], ["Sr", 0.9896, 0.1555, 0.7585], ["O", 0.8819, 0.9042, 0.7831], ["Hf", 0.3354, 0.5232, 0.944], ["O", 0.0295, 0.8574, 0.7214], ["O", 0.9994, 0.5242, 0.9659], ["N", 0.6752, 0.4243, 0.7297], ["Sr", 0.6148, 0.9749, 0.8584], ["Sr", 0.4578, 0.1711, 0.6949], ["Sr", 0.6719, 0.1008, 0.6277], ["O", 0.453, 0.5074, 0.7413], ["Hf", 0.4962, 0.3065, 0.627], ["O", 0.7444, 0.7071, 0.6555], ["O", 0.3378, 0.1812, 0.741], ["O", 0.3192, 0.1552, 0.6041], ["Sr", 0.1701, 0.9662, 0.8776], ["Sr", 0.3853, 0.1904, 0.8192], ["Sr", 0.5799, 0.8986, 0.7168], ["O", 0.6827, 0.8612, 0.6048], ["O", 0.1926, 0.4135, 0.7698], ["O", 0.8201, 0.7657, 0.9039], ["Hf", 0.3217, 0.8287, 0.8158], ["O", 0.4213, 0.6745, 0.6882], ["N", 0.1687, 0.3472, 0.9631], ["O", 0.838, 0.0374, 0.6549], ["O", 0.6919, 0.4681, 0.851], ["O", 0.6856, 0.1666, 0.8962], ["O", 0.0141, 0.0183, 0.9647], ["O", 0.4548, 0.5076, 0.8597], ["O", 0.3339, 0.1664, 0.9658], ["Hf", 0.9828, 0.816, 0.806], ["O", 0.0374, 0.1479, 0.7092], ["O", 0.4978, 0.5167, 0.9666], ["N", 0.323, 0.6701, 0.6072], ["O", 0.6789, 0.3598, 0.9651], ["Hf", 0.6243, 0.2948, 0.8755], ["O", 0.0038, 0.0265, 0.6022], ["Sr", 0.2315, 0.8991, 0.7444], ["Hf", 0.4097, 0.5778, 0.778], ["Hf", 0.7466, 0.2843, 0.7427], ["O", 0.6185, 0.1969, 0.8397], ["O", 0.5528, 0.7707, 0.7607], ["Hf", 0.2971, 0.8146, 0.9419], ["Sr", 0.8269, 0.9768, 0.9293], ["O", 0.738, 0.4566, 0.9044], ["O", 0.8627, 0.7165, 0.6036], ["O", 0.735, 0.0863, 0.7641], ["O", 0.5522, 0.7232, 0.8144], ["O", 0.4866, 0.1315, 0.6491], ["N", 0.2925, 0.6482, 0.9172], ["Hf", 0.6737, 0.9074, 0.7911], ["Hf", 0.1507, 0.526, 0.6283], ["N", 0.4881, 0.4726, 0.6063], ["Sr", 0.234, 0.4008, 0.7149], ["Sr", 0.5943, 0.5786, 0.6951], ["N", 0.0485, 0.9476, 0.6566], ["O", 0.8048, 0.0819, 0.8207]]}, "structure_after_r2scan": {"lattice_angstrom": [[9.228, 5.328, 0.0], [-9.228, 5.328, 0.0], [0.0, 0.0, 48.139]], "sites_fractional": [["Si", 0.9941, 0.5016, 0.5695], ["Si", 0.1646, 0.833, 0.5611], ["Si", 0.004, 0.0079, 0.569], ["Si", 0.1663, 0.3373, 0.5703], ["Si", 0.3357, 0.6666, 0.5726], ["Si", 0.332, 0.1673, 0.5702], ["Si", 0.4967, 0.4923, 0.5726], ["Si", 0.665, 0.8331, 0.571], ["Si", 0.4922, 0.9911, 0.5692], ["Si", 0.6703, 0.3368, 0.5731], ["Si", 0.8337, 0.6725, 0.5703], ["Si", 0.8331, 0.1671, 0.561], ["C", 0.166, 0.6656, 0.5567], ["C", 0.3313, 0.0009, 0.5555], ["C", 0.1687, 0.1719, 0.5565], ["C", 0.3329, 0.5005, 0.5572], ["C", 0.4994, 0.8307, 0.5564], ["C", 0.5011, 0.3295, 0.557], ["C", 0.6647, 0.6665, 0.5577], ["C", 0.8331, 0.9994, 0.5558], ["C", 0.6638, 0.1651, 0.5573], ["C", 0.8317, 0.5036, 0.5569], ["C", 0.9998, 0.838, 0.5555], ["C", 0.9991, 0.3367, 0.5559], ["Si", 0.1668, 0.6659, 0.5167], ["Si", 0.3334, 0.0008, 0.5162], ["Si", 0.1683, 0.1689, 0.5174], ["Si", 0.3345, 0.5003, 0.5182], ["Si", 0.4997, 0.8312, 0.5176], ["Si", 0.5005, 0.3334, 0.5181], ["Si", 0.6648, 0.6653, 0.5183], ["Si", 0.8328, 0.999, 0.5163], ["Si", 0.6656, 0.1664, 0.5169], ["Si", 0.8316, 0.5004, 0.5177], ["Si", 0.9995, 0.834, 0.5162], ["Si", 0.0005, 0.3345, 0.5163], ["C", 0.1667, 0.5, 0.504], ["C", 0.3333, 0.8333, 0.504], ["C", 0.1667, 1.0, 0.504], ["C", 0.3333, 0.3333, 0.504], ["C", 0.5, 0.6667, 0.504], ["C", 0.5, 0.1667, 0.504], ["C", 0.6667, 0.5, 0.504], ["C", 0.8333, 0.8333, 0.504], ["C", 0.6667, 1.0, 0.504], ["C", 0.8333, 0.3333, 0.504], ["C", 0.0, 0.6667, 0.504], ["C", 0.0, 0.1667, 0.504], ["Si", 0.1667, 0.5, 0.4647], ["Si", 0.3333, 0.8333, 0.4647], ["Si", 0.1667, 1.0, 0.4647], ["Si", 0.3333, 0.3333, 0.4647], ["Si", 0.5, 0.6667, 0.4647], ["Si", 0.5, 0.1667, 0.4647], ["Si", 0.6667, 0.5, 0.4647], ["Si", 0.8333, 0.8333, 0.4647], ["Si", 0.6667, 1.0, 0.4647], ["Si", 0.8333, 0.3333, 0.4647], ["Si", 0.0, 0.6667, 0.4647], ["Si", 0.0, 0.1667, 0.4647], ["C", 0.1667, 0.6667, 0.4516], ["C", 0.3333, 0.0, 0.4516], ["C", 0.1667, 0.1667, 0.4516], ["C", 0.3333, 0.5, 0.4516], ["C", 0.5, 0.8333, 0.4516], ["C", 0.5, 0.3333, 0.4516], ["C", 0.6667, 0.6667, 0.4516], ["C", 0.8333, 0.0, 0.4516], ["C", 0.6667, 0.1667, 0.4516], ["C", 0.8333, 0.5, 0.4516], ["C", 0.0, 0.8333, 0.4516], ["C", 0.0, 0.3333, 0.4516], ["Si", 0.1667, 0.6667, 0.4124], ["Si", 0.3333, 0.0, 0.4124], ["Si", 0.1667, 0.1667, 0.4124], ["Si", 0.3333, 0.5, 0.4124], ["Si", 0.5, 0.8333, 0.4124], ["Si", 0.5, 0.3333, 0.4124], ["Si", 0.6667, 0.6667, 0.4124], ["Si", 0.8333, 0.0, 0.4124], ["Si", 0.6667, 0.1667, 0.4124], ["Si", 0.8333, 0.5, 0.4124], ["Si", 0.0, 0.8333, 0.4124], ["Si", 0.0, 0.3333, 0.4124], ["C", 1.0, 0.5, 0.3994], ["C", 0.1667, 0.8333, 0.3994], ["C", 0.0, 0.0, 0.3994], ["C", 0.1667, 0.3333, 0.3994], ["C", 0.3333, 0.6667, 0.3994], ["C", 0.3333, 0.1667, 0.3994], ["C", 0.5, 0.5, 0.3994], ["C", 0.6667, 0.8333, 0.3994], ["C", 0.5, 1.0, 0.3994], ["C", 0.6667, 0.3333, 0.3994], ["C", 0.8333, 0.6667, 0.3994], ["C", 0.8333, 0.1667, 0.3994], ["Si", 1.0, 0.5, 0.3601], ["Si", 0.1667, 0.8333, 0.3601], ["Si", 0.0, 0.0, 0.3601], ["Si", 0.1667, 0.3333, 0.3601], ["Si", 0.3333, 0.6667, 0.3601], ["Si", 0.3333, 0.1667, 0.3601], ["Si", 0.5, 0.5, 0.3601], ["Si", 0.6667, 0.8333, 0.3601], ["Si", 0.5, 1.0, 0.3601], ["Si", 0.6667, 0.3333, 0.3601], ["Si", 0.8333, 0.6667, 0.3601], ["Si", 0.8333, 0.1667, 0.3601], ["C", 0.1667, 0.6667, 0.347], ["C", 0.3333, 0.0, 0.347], ["C", 0.1667, 0.1667, 0.347], ["C", 0.3333, 0.5, 0.347], ["C", 0.5, 0.8333, 0.347], ["C", 0.5, 0.3333, 0.347], ["C", 0.6667, 0.6667, 0.347], ["C", 0.8333, 0.0, 0.347], ["C", 0.6667, 0.1667, 0.347], ["C", 0.8333, 0.5, 0.347], ["C", 0.0, 0.8333, 0.347], ["C", 0.0, 0.3333, 0.347], ["H", 0.1667, 0.6667, 0.3247], ["H", 0.3333, 0.0, 0.3247], ["H", 0.1667, 0.1667, 0.3247], ["H", 0.3333, 0.5, 0.3247], ["H", 0.5, 0.8333, 0.3247], ["H", 0.5, 0.3333, 0.3247], ["H", 0.6667, 0.6667, 0.3247], ["H", 0.8333, 0.0, 0.3247], ["H", 0.6667, 0.1667, 0.3247], ["H", 0.8333, 0.5, 0.3247], ["H", 0.0, 0.8333, 0.3247], ["H", 0.0, 0.3333, 0.3247], ["Si", 0.0025, 0.5042, 0.9983], ["Si", 0.1659, 0.8304, 0.0001], ["Si", 0.0007, 0.0035, 0.9989], ["Si", 0.164, 0.3343, 0.9986], ["Si", 0.3357, 0.6668, 0.0032], ["Si", 0.3352, 0.1645, 0.0002], ["Si", 0.4989, 0.4978, 0.0006], ["Si", 0.6714, 0.8314, 0.998], ["Si", 0.4958, 0.9915, 0.9991], ["Si", 0.6664, 0.3323, 0.9987], ["Si", 0.834, 0.6659, 0.0093], ["Si", 0.8313, 0.1644, 0.9965], ["C", 0.1671, 0.6666, 0.0139], ["C", 0.3324, 0.9974, 0.013], ["C", 0.1679, 0.1675, 0.0124], ["C", 0.3325, 0.4972, 0.0137], ["C", 0.5055, 0.8328, 0.0133], ["C", 0.5006, 0.3322, 0.0128], ["C", 0.6658, 0.6646, 0.0138], ["C", 0.8341, 0.0002, 0.0119], ["C", 0.6642, 0.1634, 0.0112], ["C", 0.8337, 0.4984, 0.0134], ["C", 0.0008, 0.8357, 0.0128], ["C", 0.9973, 0.3332, 0.0115], ["Si", 0.1667, 0.6663, 0.0525], ["Si", 0.3338, 0.9994, 0.052], ["Si", 0.1665, 0.1675, 0.0517], ["Si", 0.3323, 0.4982, 0.0525], ["Si", 0.5021, 0.8345, 0.0522], ["Si", 0.4996, 0.3325, 0.052], ["Si", 0.6656, 0.6664, 0.0533], ["Si", 0.8333, 0.0009, 0.0513], ["Si", 0.6658, 0.1654, 0.0511], ["Si", 0.8331, 0.4984, 0.0531], ["Si", 0.001, 0.8349, 0.0531], ["Si", 0.9996, 0.3331, 0.0511], ["C", 0.1667, 0.5, 0.0653], ["C", 0.3333, 0.8333, 0.0653], ["C", 0.1667, 1.0, 0.0653], ["C", 0.3333, 0.3333, 0.0653], ["C", 0.5, 0.6667, 0.0653], ["C", 0.5, 0.1667, 0.0653], ["C", 0.6667, 0.5, 0.0653], ["C", 0.8333, 0.8333, 0.0653], ["C", 0.6667, 1.0, 0.0653], ["C", 0.8333, 0.3333, 0.0653], ["C", 0.0, 0.6667, 0.0653], ["C", 0.0, 0.1667, 0.0653], ["Si", 0.1667, 0.5, 0.1046], ["Si", 0.3333, 0.8333, 0.1046], ["Si", 0.1667, 1.0, 0.1046], ["Si", 0.3333, 0.3333, 0.1046], ["Si", 0.5, 0.6667, 0.1046], ["Si", 0.5, 0.1667, 0.1046], ["Si", 0.6667, 0.5, 0.1046], ["Si", 0.8333, 0.8333, 0.1046], ["Si", 0.6667, 1.0, 0.1046], ["Si", 0.8333, 0.3333, 0.1046], ["Si", 0.0, 0.6667, 0.1046], ["Si", 0.0, 0.1667, 0.1046], ["C", 0.1667, 0.6667, 0.1177], ["C", 0.3333, 0.0, 0.1177], ["C", 0.1667, 0.1667, 0.1177], ["C", 0.3333, 0.5, 0.1177], ["C", 0.5, 0.8333, 0.1177], ["C", 0.5, 0.3333, 0.1177], ["C", 0.6667, 0.6667, 0.1177], ["C", 0.8333, 0.0, 0.1177], ["C", 0.6667, 0.1667, 0.1177], ["C", 0.8333, 0.5, 0.1177], ["C", 0.0, 0.8333, 0.1177], ["C", 0.0, 0.3333, 0.1177], ["Si", 0.1667, 0.6667, 0.1569], ["Si", 0.3333, 0.0, 0.1569], ["Si", 0.1667, 0.1667, 0.1569], ["Si", 0.3333, 0.5, 0.1569], ["Si", 0.5, 0.8333, 0.1569], ["Si", 0.5, 0.3333, 0.1569], ["Si", 0.6667, 0.6667, 0.1569], ["Si", 0.8333, 0.0, 0.1569], ["Si", 0.6667, 0.1667, 0.1569], ["Si", 0.8333, 0.5, 0.1569], ["Si", 0.0, 0.8333, 0.1569], ["Si", 0.0, 0.3333, 0.1569], ["C", 1.0, 0.5, 0.1699], ["C", 0.1667, 0.8333, 0.1699], ["C", 0.0, 0.0, 0.1699], ["C", 0.1667, 0.3333, 0.1699], ["C", 0.3333, 0.6667, 0.1699], ["C", 0.3333, 0.1667, 0.1699], ["C", 0.5, 0.5, 0.1699], ["C", 0.6667, 0.8333, 0.1699], ["C", 0.5, 1.0, 0.1699], ["C", 0.6667, 0.3333, 0.1699], ["C", 0.8333, 0.6667, 0.1699], ["C", 0.8333, 0.1667, 0.1699], ["Si", 1.0, 0.5, 0.2092], ["Si", 0.1667, 0.8333, 0.2092], ["Si", 0.0, 0.0, 0.2092], ["Si", 0.1667, 0.3333, 0.2092], ["Si", 0.3333, 0.6667, 0.2092], ["Si", 0.3333, 0.1667, 0.2092], ["Si", 0.5, 0.5, 0.2092], ["Si", 0.6667, 0.8333, 0.2092], ["Si", 0.5, 1.0, 0.2092], ["Si", 0.6667, 0.3333, 0.2092], ["Si", 0.8333, 0.6667, 0.2092], ["Si", 0.8333, 0.1667, 0.2092], ["C", 0.1667, 0.6667, 0.2223], ["C", 0.3333, 0.0, 0.2223], ["C", 0.1667, 0.1667, 0.2223], ["C", 0.3333, 0.5, 0.2223], ["C", 0.5, 0.8333, 0.2223], ["C", 0.5, 0.3333, 0.2223], ["C", 0.6667, 0.6667, 0.2223], ["C", 0.8333, 0.0, 0.2223], ["C", 0.6667, 0.1667, 0.2223], ["C", 0.8333, 0.5, 0.2223], ["C", 0.0, 0.8333, 0.2223], ["C", 0.0, 0.3333, 0.2223], ["H", 0.1667, 0.6667, 0.2445], ["H", 0.3333, 0.0, 0.2445], ["H", 0.1667, 0.1667, 0.2445], ["H", 0.3333, 0.5, 0.2445], ["H", 0.5, 0.8333, 0.2445], ["H", 0.5, 0.3333, 0.2445], ["H", 0.6667, 0.6667, 0.2445], ["H", 0.8333, 0.0, 0.2445], ["H", 0.6667, 0.1667, 0.2445], ["H", 0.8333, 0.5, 0.2445], ["H", 0.0, 0.8333, 0.2445], ["H", 0.0, 0.3333, 0.2445], ["O", 0.3488, 0.3588, 0.9201], ["O", 0.326, 0.9382, 0.9138], ["Sr", 0.5217, 0.1591, 0.9341], ["Hf", 0.2464, 0.6548, 0.6894], ["Sr", 0.9152, 0.2263, 0.686], ["Sr", 0.8706, 0.5685, 0.6391], ["O", 0.0171, 0.658, 0.7766], ["O", 0.3512, 0.8687, 0.6974], ["Hf", 0.6164, 0.5482, 0.8304], ["Hf", 0.3006, 0.312, 0.8773], ["Sr", 0.5088, 0.6462, 0.6374], ["O", 0.4516, 0.3498, 0.6658], ["O", 0.2104, 0.1801, 0.8455], ["O", 0.4303, 0.2027, 0.8804], ["N", 0.6837, 0.3304, 0.6081], ["O", 0.1662, 0.4018, 0.8701], ["O", 0.3661, 0.765, 0.8553], ["O", 0.993, 0.5012, 0.6032], ["N", 0.0536, 0.6469, 0.8808], ["Hf", 0.972, 0.9188, 0.6944], ["Hf", 0.7166, 0.1607, 0.8035], ["N", 0.532, 0.934, 0.8047], ["N", 0.1569, 0.4257, 0.666], ["Hf", 0.0798, 0.4895, 0.7667], ["Hf", 0.5122, 0.3232, 0.7568], ["Hf", 0.8698, 0.8762, 0.6327], ["O", 0.4704, 0.9783, 0.6016], ["O", 0.3397, 0.6667, 0.9696], ["O", 0.5974, 0.2072, 0.7765], ["O", 0.8277, 0.1568, 0.9629], ["N", 0.5061, 0.4231, 0.796], ["O", 0.2675, 0.6182, 0.7922], ["Hf", 0.2165, 0.6073, 0.879], ["Sr", 0.7442, 0.585, 0.9435], ["Hf", 0.1889, 0.1763, 0.943], ["O", 0.1395, 0.3393, 0.6036], ["O", 0.9688, 0.3375, 0.7336], ["N", 0.2086, 0.8948, 0.8176], ["Sr", 0.1596, 0.1975, 0.6406], ["Hf", 0.854, 0.6165, 0.8765], ["O", 0.47, 0.9628, 0.9652], ["O", 0.6853, 0.8123, 0.9652], ["O", 0.1564, 0.8234, 0.9665], ["N", 0.9099, 0.3324, 0.7891], ["N", 0.8474, 0.7072, 0.8371], ["Sr", 0.2742, 0.9094, 0.6362], ["Sr", 0.9117, 0.3559, 0.9299], ["O", 0.1118, 0.112, 0.9056], ["O", 0.1916, 0.6073, 0.7295], ["Sr", 0.0605, 0.2712, 0.8261], ["O", 0.6849, 0.1313, 0.711], ["O", 0.1329, 0.662, 0.6541], ["O", 0.7751, 0.8091, 0.7115], ["Sr", 0.8295, 0.674, 0.7467], ["Sr", 0.0028, 0.1236, 0.7572], ["O", 0.8991, 0.8761, 0.783], ["Hf", 0.3427, 0.5135, 0.9438], ["O", 0.0416, 0.8288, 0.7202], ["O", 0.9965, 0.5226, 0.9655], ["N", 0.6865, 0.3955, 0.731], ["Sr", 0.6261, 0.9444, 0.8588], ["Sr", 0.4719, 0.1468, 0.6959], ["Sr", 0.6794, 0.0968, 0.6268], ["O", 0.4614, 0.4737, 0.7415], ["Hf", 0.4983, 0.2977, 0.6276], ["O", 0.7459, 0.6935, 0.6553], ["O", 0.3468, 0.1482, 0.7414], ["O", 0.3222, 0.1486, 0.6044], ["Sr", 0.1744, 0.9437, 0.8771], ["Sr", 0.3966, 0.1596, 0.8198], ["Sr", 0.5894, 0.8715, 0.7181], ["O", 0.6824, 0.8522, 0.6046], ["O", 0.2019, 0.3801, 0.7695], ["O", 0.829, 0.7446, 0.9036], ["Hf", 0.3329, 0.7965, 0.8158], ["O", 0.4303, 0.6498, 0.6889], ["N", 0.171, 0.3397, 0.9624], ["O", 0.8438, 0.0296, 0.653], ["O", 0.7055, 0.4383, 0.8508], ["O", 0.7, 0.1414, 0.897], ["O", 0.0153, 0.0133, 0.9648], ["O", 0.4694, 0.4815, 0.8605], ["O", 0.3384, 0.161, 0.9659], ["Hf", 0.9958, 0.7847, 0.8062], ["O", 0.0491, 0.1221, 0.7073], ["O", 0.5064, 0.513, 0.9668], ["N", 0.3253, 0.6628, 0.6074], ["O", 0.6769, 0.3488, 0.9655], ["Hf", 0.6375, 0.268, 0.8757], ["O", 0.0026, 0.0176, 0.602], ["Sr", 0.2424, 0.8693, 0.744], ["Hf", 0.4201, 0.5456, 0.7781], ["Hf", 0.7596, 0.2561, 0.7441], ["O", 0.6257, 0.1638, 0.8403], ["O", 0.5675, 0.7389, 0.761], ["Hf", 0.2948, 0.8007, 0.9421], ["Sr", 0.8262, 0.9642, 0.9295], ["O", 0.7471, 0.4326, 0.9049], ["O", 0.8631, 0.7084, 0.603], ["O", 0.7466, 0.0536, 0.7646], ["O", 0.5647, 0.6921, 0.8145], ["O", 0.499, 0.1263, 0.6492], ["N", 0.2961, 0.6348, 0.9173], ["Hf", 0.6876, 0.8758, 0.7913], ["Hf", 0.1531, 0.5138, 0.628], ["N", 0.4878, 0.4628, 0.6067], ["Sr", 0.2497, 0.3734, 0.7127], ["Sr", 0.604, 0.5571, 0.6956], ["N", 0.0517, 0.9273, 0.6551], ["O", 0.8151, 0.0511, 0.8214]]}, "definitions": "The barrier for holes is the channel's valence edge less the insulator's, and that for electrons is the insulator's conduction edge less the channel's. By our own rule, the glass's valence edge passes over one filled level for every 20 anions, which in oxides usually puts it 0.2 to 0.7 eV under the highest, and with nitrogen can put it further. Its conduction edge passes over up to as many empty levels that are spread over fewer than ten atoms.", "run_times": ["r²SCAN and HSE06 on the channel's crystal (8 atoms): 8 s on 16 vCPUs (Intel Xeon).", "melt, quench and vibrations of the glass with PET-MAD, 6 runs (104 atoms): 900 to 2,982 s each on 4 vCPUs (AMD EPYC, Intel Xeon).", "r²SCAN relaxation of the glass in the DFT code, 6 runs (104 atoms): 321 to 3,082 s each on 16 vCPUs (AMD EPYC, Intel Xeon).", "levels of the glass in the DFT code, once with HSE06 and twice with dielectric-dependent PBE0, 6 runs (104 atoms): 497 to 1,099 s each on 16 vCPUs (AMD EPYC, Intel Xeon).", "melt and quench of the insulator on the channel with PET-MAD, 10 runs (278 atoms): 1,179 to 1,968 s each on 16 vCPUs (AMD EPYC).", "r²SCAN relaxation of the stack in the DFT code, 10 runs (374 atoms): 199 to 702 s each on 16 vCPUs (AMD EPYC, Intel Xeon)."]}